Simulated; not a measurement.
{"series": "Capture at the levels of Hf_Si–S_O in α-quartz SiO₂", "what_changes": "the charge", "about": "These values are gathered from the members' own records, and the series may have further members that aren't given here. A pair of members is compared in the methods that have both. The methods disagree on it if two put it in opposite orders, each by more than any stated margin, and it's otherwise too close to tell if one is within that margin. Signs are counted likewise. A percentage is null where the mean size is within the margin. Agreement between methods doesn't show that they're right.", "quantities": [{"quantity": "the level above the valence band, in eV", "methods_and_checks": ["DFT, in supercells of 120 to 224 sites, with the screened hybrid HSE06, r²SCAN with 1/ε∞ of exact exchange (DD-r²SCAN), the middle-range hybrid HISS and plain r²SCAN. Each has its own band edges and its own curves, along the line between the two charges' minima. A small v is a vacancy. HSE06's levels passed their lab check, missing 55 measured ones, mostly in Si, Ge and GaN, by 0.13 eV on average (10% of the gap), while HISS's and r²SCAN's failed it. HSE06's differences within a host missed by 0.14 eV, nearly their own mean size, its only three in oxides were about 0.4 eV too shallow, and no gate oxide or silicon nitride was checked."], "members": [{"member": "(+2/+1)", "note": "Its own record has further notes. In Hf_Si–S_O(+2), Hf has left its site. In Hf_Si–S_O(+2), S has left its site. In Hf_Si–S_O(+1), Hf has left its site. The search for starts, in HSE06 or r²SCAN, met a state well under its own lowest Hf_Si–S_O(+2), at this charge or another, in which the host had rearranged further or another defect had formed. That state wasn't taken as a start.", "HSE06": 1.1, "DD-r²SCAN": 2.52, "HISS": 1.71, "r²SCAN": 0.1}, {"member": "(+1/0)", "note": "Its own record has further notes. In Hf_Si–S_O(+1), Hf has left its site.", "HSE06": 2.14, "DD-r²SCAN": 3.88, "HISS": 2.88, "r²SCAN": 1.33}, {"member": "(0/-1)", "note": "-1 is never the stable charge. Its own record has further notes. In Hf_Si–S_O(-1), S has left its site.", "HSE06": 7.25, "DD-r²SCAN": 9.0, "HISS": 8.04, "r²SCAN": 6.33}, {"member": "(-1/-2)", "note": "-1 is never the stable charge. Its own record has further notes. In Hf_Si–S_O(-1), S has left its site. In Hf_Si–S_O(-2), S has left its site.", "HSE06": 6.9, "DD-r²SCAN": 8.92, "HISS": 7.81, "r²SCAN": 6.12}], "agreement": {"margin": 0.03, "all methods": {"on_each_member's_sign": {"agree": 4, "disagree": 0}, "on_each_pair's_order": {"agree": 6, "disagree": 0}}, "DD-r²SCAN against HSE06": {"on_each_member's_sign": {"agree": 4, "disagree": 0}, "on_each_pair's_order": {"agree": 6, "disagree": 0}, "mean_difference": 1.73, "mean_absolute_difference_as_percent_of_the_mean_size": 39.9, "mean_absolute_difference_in_changes_between_members_as_percent_of_their_mean_size": 7.8}, "HISS against HSE06": {"on_each_member's_sign": {"agree": 4, "disagree": 0}, "on_each_pair's_order": {"agree": 6, "disagree": 0}, "mean_difference": 0.762, "mean_absolute_difference_as_percent_of_the_mean_size": 17.5, "mean_absolute_difference_in_changes_between_members_as_percent_of_their_mean_size": 4.1}, "r²SCAN against HSE06": {"on_each_member's_sign": {"agree": 4, "disagree": 0}, "on_each_pair's_order": {"agree": 6, "disagree": 0}, "mean_difference": -0.878, "mean_absolute_difference_as_percent_of_the_mean_size": 20.2, "mean_absolute_difference_in_changes_between_members_as_percent_of_their_mean_size": 3.3}}}, {"quantity": "the mean of the two charges' relaxation energies, in eV", "methods_and_checks": ["DFT, in supercells of 120 to 224 sites, with the screened hybrid HSE06, r²SCAN with 1/ε∞ of exact exchange (DD-r²SCAN), the middle-range hybrid HISS and plain r²SCAN. Each has its own band edges and its own curves, along the line between the two charges' minima. A small v is a vacancy. These missed their lab check: 20 in HSE06, mostly in GaN, were too large by 0.17 eV on average (53% of their mean), as an offset and not a factor, though changes within a host were good to 28%."], "members": [{"member": "(+2/+1)", "note": "Its own record has further notes. In Hf_Si–S_O(+2), Hf has left its site. In Hf_Si–S_O(+2), S has left its site. In Hf_Si–S_O(+1), Hf has left its site. r²SCAN's rests on an extended curve.", "HSE06": 3.09, "DD-r²SCAN": 3.54, "HISS": 3.44, "r²SCAN": 2.69}, {"member": "(+1/0)", "note": "Its own record has further notes. In Hf_Si–S_O(+1), Hf has left its site.", "HSE06": 1.54, "DD-r²SCAN": 1.68, "HISS": 1.65, "r²SCAN": 1.42}, {"member": "(0/-1)", "note": "-1 is never the stable charge. Its own record has further notes. In Hf_Si–S_O(-1), S has left its site. HSE06's rests on an extended curve. In r²SCAN the relaxation energy of Hf_Si–S_O(-1) is from a calculated point that the curves leave out, where the carrier has partly spread.", "HSE06": 1.58, "DD-r²SCAN": 1.48, "HISS": 1.55, "r²SCAN": 1.44}, {"member": "(-1/-2)", "note": "-1 is never the stable charge. Its own record has further notes. In Hf_Si–S_O(-1), S has left its site. In Hf_Si–S_O(-2), S has left its site. r²SCAN's rests on an extended curve.", "HSE06": 2.1, "DD-r²SCAN": 2.44, "HISS": 2.34, "r²SCAN": 1.97}], "agreement": {"margin": 0.03, "all methods": {"on_each_member's_sign": {"agree": 4, "disagree": 0}, "on_each_pair's_order": {"agree": 5}}, "DD-r²SCAN against HSE06": {"on_each_member's_sign": {"agree": 4, "disagree": 0}, "on_each_pair's_order": {"agree": 5}, "mean_difference": 0.207, "mean_absolute_difference_as_percent_of_the_mean_size": 12.4, "mean_absolute_difference_in_changes_between_members_as_percent_of_their_mean_size": 35.8}, "HISS against HSE06": {"on_each_member's_sign": {"agree": 4, "disagree": 0}, "on_each_pair's_order": {"agree": 5}, "mean_difference": 0.167, "mean_absolute_difference_as_percent_of_the_mean_size": 8.8, "mean_absolute_difference_in_changes_between_members_as_percent_of_their_mean_size": 24.6}, "r²SCAN against HSE06": {"on_each_member's_sign": {"agree": 4, "disagree": 0}, "on_each_pair's_order": {"agree": 5, "disagree": 0}, "mean_difference": -0.198, "mean_absolute_difference_as_percent_of_the_mean_size": 9.5, "mean_absolute_difference_in_changes_between_members_as_percent_of_their_mean_size": 16.4}}}, {"quantity": "the classical barrier to capturing an electron, in eV, where the level is in the gap and the curves give one under 2.5", "methods_and_checks": ["DFT, in supercells of 120 to 224 sites, with the screened hybrid HSE06, r²SCAN with 1/ε∞ of exact exchange (DD-r²SCAN), the middle-range hybrid HISS and plain r²SCAN. Each has its own band edges and its own curves, along the line between the two charges' minima. A small v is a vacancy. These missed their lab check: half of 16 in HSE06 were 0.12 to 2.3 eV where the measured activation energy is under 0.09, so a high one doesn't show that the real capture is slow."], "members": [{"member": "(+2/+1)", "note": "Its own record has further notes. In Hf_Si–S_O(+2), Hf has left its site. In Hf_Si–S_O(+2), S has left its site. In Hf_Si–S_O(+1), Hf has left its site. HSE06's and HISS's rest on an extended curve."}, {"member": "(+1/0)", "note": "Its own record has further notes. In Hf_Si–S_O(+1), Hf has left its site. HSE06's is over 2.5."}, {"member": "(0/-1)", "note": "-1 is never the stable charge. Its own record has further notes. In Hf_Si–S_O(-1), S has left its site. DD-r²SCAN's and r²SCAN's rest on an extended curve.", "DD-r²SCAN": 0.01, "HISS": 0.06}, {"member": "(-1/-2)", "note": "-1 is never the stable charge. Its own record has further notes. In Hf_Si–S_O(-1), S has left its site. In Hf_Si–S_O(-2), S has left its site."}]}, {"quantity": "the classical barrier to capturing a hole, in eV, where the level is in the gap and the curves give one under 2.5", "methods_and_checks": ["DFT, in supercells of 120 to 224 sites, with the screened hybrid HSE06, r²SCAN with 1/ε∞ of exact exchange (DD-r²SCAN), the middle-range hybrid HISS and plain r²SCAN. Each has its own band edges and its own curves, along the line between the two charges' minima. A small v is a vacancy. These missed their lab check: half of 16 in HSE06 were 0.12 to 2.3 eV where the measured activation energy is under 0.09, so a high one doesn't show that the real capture is slow."], "members": [{"member": "(+2/+1)", "note": "Its own record has further notes. In Hf_Si–S_O(+2), Hf has left its site. In Hf_Si–S_O(+2), S has left its site. In Hf_Si–S_O(+1), Hf has left its site.", "DD-r²SCAN": 0.03}, {"member": "(+1/0)", "note": "Its own record has further notes. In Hf_Si–S_O(+1), Hf has left its site.", "r²SCAN": 0.0}, {"member": "(0/-1)", "note": "-1 is never the stable charge. Its own record has further notes. In Hf_Si–S_O(-1), S has left its site. HSE06's is over 2.5."}, {"member": "(-1/-2)", "note": "-1 is never the stable charge. Its own record has further notes. In Hf_Si–S_O(-1), S has left its site. In Hf_Si–S_O(-2), S has left its site. HSE06's is over 2.5."}]}]}